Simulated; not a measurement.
{"film": "NiAl", "face": "NiAl(110)", "precursor": "Ni(EtCp)2", "co_reactants": ["AlH3(N(CH3)3)"], "abbreviations": {"EtCpH": "1-ethylcyclopentadiene, C7H10", "EtCp": "ethylcyclopentadienyl, C7H9"}, "about": "A calculated cycle of thermal atomic layer deposition (ALD), in growth on one face of the film itself, so it says nothing of nucleation on another material. Its values are calculated, and use a measurement only where they say so. The precursor and the process may never have been tried, and volatility wasn't calculated. * marks an adsorbed species, (g) a gas and (s) a solid. Formulas show which atoms are joined, and no multiple bonds.", "caveat": "In rev-vdW-DF2's tests of this slab with Cl, CO and an adatom, a finer k-mesh than the energies' moved an energy of adsorption by up to 0.02 eV (1.2%), a wider cell (where the site was the same) by 0.01 eV (1.1%), and more held layers by 0.04 eV (2.9%), where the percentages are of those energies' mean size.", "series": ["Thermal ALD on NiAl(110) with AlH3(N(CH3)3), in which the metal's precursor changes", "Thermal ALD on NiAl(110) from Ni(EtCp)2, in which the co-reactant changes", "Thermal ALD from Ni(EtCp)2 and AlH3(N(CH3)3), in which the film or its face changes"], "conditions": "Ni(EtCp)2 at 10 Pa for 2 s, then AlH3(N(CH3)3) at 100 Pa for 10 s, each followed by 5 s in vacuum.", "method": {"slab": "The slab was cut from the crystal at rev-vdW-DF2's lattice (a = 2.881 Å), and is 6.2 Å thick, with its lowest 50% of atoms held and Al and Ni outermost. In rev-vdW-DF2 it had the lowest surface energy of 8 endings of 5 low-index faces that aren't polar, each in its smallest cell, at chemical potentials midway between those of the film's equilibria with its two neighbouring solids.", "dft": "Plane-wave PAW DFT in our DFT code. Each adsorbed fragment and each step was calculated alone on a slab about 11 to 14 Å wide. Learned potentials proposed poses and paths, and rev-vdW-DF2 gave the structures and the adsorbates' harmonic vibrations. r²SCAN+rVV10, optB88-vdW and RPBE are single points on those. optB88-vdW is close kin to rev-vdW-DF2, so their agreement shows little. RPBE has no dispersion, and can leave a molecule unbound on those structures, which acts as a false barrier to its landing, so its kinetics means little for bulky precursors.", "network": "The steps were listed by rule: the loss of each ligand, the scissions of small fragments, chosen transfers of H and of ligands, and the ways to volatile products. A step outside that list may be faster. A metal complex or silane that any of our cycles doses is taken only in the pose in which it lands, even where a step makes it on the face. Some have a form that is lower by 0.2 to about 2 eV, so such a step can be far too slow. A larger ligand breaks down only by the one or two routes that a rough search with the learned potential PET-MAD found easiest, and takes H in one order. That choice matters: for one Ru precursor, adding other cycles' carbon fragments cut the growth 7 to 600 times, and the precursor's own deposition thousands of times. The co-reactant by itself runs on all this cycle's steps, which depend on the precursor's ligands, so its own deposit, and whether growth counts as self-limited, can differ greatly between cycles on one face.", "rates": "Harmonic transition-state theory, on the adsorbates' own modes less a saddle's lowest, with those under 50 cm⁻¹ raised to that, and ideal gases with their full entropy. There's no tunnelling, and equivalent paths count once. Diffusion and a molecule's landing in its adsorbed state are assumed to have no barrier. An atom joins or leaves a solid, with no barrier, as a bare adatom. On a flat face a lone one usually lies well above the solid, so the last ligand may leave more easily at a real step or island. A metal atom can also do so with one of the face's O, as at a kink, and in a further run with one halogen. Either can give etching, which may or may not be real. Where DFT's layers of a compound film's own elements, or of Al or Zn, gather into islands, atoms also pass straight between those and the solids, which can speed etching as well as growth, though a step's values are a lone adatom's. Other atoms first have to leave theirs.", "simulation": "Our own mean-field rate equations, with 15 sites a nm² and nothing fitted to measurements, ran from the clean face for up to 100 cycles. Residues can go on building up for thousands, so even a growth that isn't marked as still changing may later fall, or stop. By-products never return, one with a metal, Si or B but no C or H leaves no faster than its vapour pressure in that functional allows (where it isn't also a reactant, and the calculated solids and 100 Pa of O2 can make it up; RPBE's is often many powers of ten above the others', and can give false etching), and the face keeps its structure. In a cycle, residues stay on top and block the face, and a solid that their chemical potentials favour is only noted. The precursor was also run by itself, on the steps that all its cycles on this face share, and once more with its metal's carbides, nitrides, oxides and phosphides free to grow and one atomic layer of the film within reach. Any carbon of its own can also become graphite, with no barrier, in a third such run, and in no other. In those three its own O, and its N except on a nitride, are crowded as its other fragments are. No other solid has a surface of its own, so the model can miss the growth of an oxide that ends a real window. The cycles ended sooner only where they repeated exactly, or were very slow to integrate. Any others are marked as still changing if their deposit varied by over 5% plus 0.005 atoms a nm² in the last 30, unless they swing. A swing's mean can depend on the time steps. The metal and each calculated compound of the film's two elements can grow, with no barrier to nucleation or to mixing, though a bare metal atom reaches a compound only through its pure solid, and one atomic layer of the earlier film can react in each cycle, or in the whole of a reactant's run by itself. Many windows rest on that depth. Bare foreign adatoms that are under 1e-20 a site name no solid, unless the face also holds islands of them, or bare carbon chains.", "crowding": "A fragment's binding weakens as in DFT's layers of it, or of one with the same two or more atoms other than H, and steeply beyond the densest, which a small cell can make too sharp for a large ligand. Any other, and NH3, is raised by the layer's spreading pressure times its van der Waals footprint, and if it's volatile by at most its binding. Any attraction in DFT's layers is left out, unless single atoms gather into islands. A gas with a calculated vapour pressure counts as volatile above 1e-4 Pa, a sharp switch that can itself start or stop the growth. Only this cycle's own layers lend their curves, so another cycle on this face may crowd the same fragment differently. A molecule that may lie on top of the layer takes almost no room, so one that evaporates slowly can pile up past a layer. A metal complex's saddle is raised as its reactants are, and any other by the mean of its two sides. There are no hydrogen bonds between unlike species, so NH3 and H2O are hindered too much. In 5678 of our rev-vdW-DF2 calculations of a fragment or a saddle in a layer of another, made after this rule was chosen, the mean rise was 0.52 eV, and 0.80 eV by this rule, whose mean error was 0.50 eV (77% of the rises' mean size). 40% of those layers were of O, CO, Cl or F, and 75% on pure metals. A full layer can jam, since a step's products need their whole size in it, which can give a false lack of growth. Growth can be very sensitive to those sizes: making one residue 7% smaller cut one cycle's a hundredfold, and giving fragments that differ only in H their own sizes, in place of one, moved some onsets by over 200 K, in several functionals alike. The model also assumes that H crowds only H, that bare metal atoms crowd only each other, that a co-reactant's own O, N, halogen, Si, B, Al or Zn species crowd only each other (but for O beside a halide or oxide precursor), and that all the rest crowd each other. In DFT's layers those groups do crowd each other. The assumption stands in for a real layer's defects and for reactions on top of it, so the groups' amounts can add up to more than a real face holds. One further run has a single group. Where a layer was calculated in two cells, and its lone fragment binds more strongly in the wider one than in the narrower, that gain is left out, as is any smaller repulsion. Once off its Al, the alane's amine is crowded with the precursor's residues, on its own layer's curve, but is raised by at most its binding."}, "checks_against_measurements": ["This model missed our pass mark against published processes (70% of each outcome right, and temperatures within 50 K, better than guessing their median and 75% in order). So did an earlier version, whose cases guided its changes. It ran at its own doses, on flat faces, and is fitted to no case, but wasn't built blind to any. Growth counted, self-limited or not, at any temperature that the paper tried, unless one foreign solid stayed favoured. The figures are rev-vdW-DF2's. Its new cases are too few for a pass. Of 6 processes that grew the metal, it grew it in 3, but all of those are just old cases with one more dose. In 6 that grew an oxide or a nitride, it grew no metal, but nothing else either. For 7 precursors, its temperatures of decomposition were a mean 219 K from the published ones (42% of the absolute temperature; +162 K with its sign), or 120 K (23%; +40 K) if their carbon can become graphite, against 85 K for guessing their median. Many of the published ones are only upper bounds, and one is disputed. On the old cases, which are no test of the changes, it grew the metal in 19 of the 24 that did (RPBE in 4, and rev-vdW-DF2 in 2 if every adsorbate crowds every other), and wrongly in 3 of the 11 that didn't. It was off by 78 K (16%; +58 K) in 18 lowest reported temperatures of growth, against 47 K for guessing, and by 267 K (50%; +255 K) in 8 of decomposition, or 126 K (24%; +37 K) with graphite, against 86 K. Temperatures outside 50 to 650 °C count as those ends, and without graphite 9 of the 15 precursors didn't decompose below 650 °C. Most of the processes that grew the metal burn the ligands of Ru, Rh or Ir, and none confirms the model's growth from a chloride, or of a silicide or an aluminide.", "Against the tabulated enthalpies of 26 whole reactions of 12 precursors (halides, carbonyls and RuO₄), for each molecule of precursor, the mean absolute error was 1.57 eV (47% of the mean size) in rev-vdW-DF2, 1.59 (47%) in r²SCAN+rVV10, 1.94 (57%) in optB88-vdW and 1.76 (52%) in RPBE. Every one was too far uphill in every method, so the methods' spread doesn't show this error. VASP repeated three of them in all but RPBE, and was a further 0.05 to 0.36 eV uphill (2% to 13% of the error). In rev-vdW-DF2, 93 differences between them of over 0.3 eV (5.1 on average) were 15% off, and 95% had the right sign. So rev-vdW-DF2 missed our pass mark (0.5 eV and 15%). For 3 that burn two precursors' ligands, the mean absolute error was 5.53 eV (8.9% of the mean size) in rev-vdW-DF2, 4.46 (7.1%) in r²SCAN+rVV10, 5.67 (9.1%) in optB88-vdW and 4.88 (7.8%) in RPBE. So rev-vdW-DF2 missed our pass mark (the same).", "Against 15 barriers of small molecules on Ru, Rh, Ir and NiAl, derived from measurements (three are those of functionals that match molecular beams, one of them RPBE), the mean absolute error was 0.41 eV (46% of the mean size) in rev-vdW-DF2, 0.50 (55%) in r²SCAN+rVV10, 0.35 (39%) in optB88-vdW and 0.16 (18%) in RPBE. On average rev-vdW-DF2 put the 7 from the gas 0.56 eV (77%) too low, the 5 splittings on the surface 0.29 eV (31%) too low and the 3 recombinations 0.28 eV (22%) too high. In rev-vdW-DF2, 29 differences between them of over 0.2 eV (0.87 on average) were 58% off, and 86% had the right sign. So rev-vdW-DF2 missed our pass mark (0.2 eV and 25%, with differences under 50% off and 85% right in sign). RPBE met it. Trends between faces are barely tested. No measured case had a halogen, a precursor or a large ligand, or was on Mo or a silicide.", "Against 9 binding energies of H, O and small molecules on Ru, Rh and Ir, derived from measurements, the mean absolute error was 0.33 eV (29% of the mean size) in rev-vdW-DF2, 0.49 (43%) in r²SCAN+rVV10, 0.33 (29%) in optB88-vdW and 0.29 (25%) in RPBE. In rev-vdW-DF2, all of them were too strong. RPBE's error is mostly that of NH₃ and two alkanes, which it binds too weakly or not at all. In rev-vdW-DF2, 7 differences between them of over 0.2 eV (0.61 on average) were 25% off, and 100% had the right sign. So rev-vdW-DF2 missed our pass mark (0.2 eV and 25%, with differences under 50% off and 85% right in sign). Trends between faces are barely tested. No measured case had a halogen, a precursor or a large ligand, or was on Mo or a compound."], "this_network": {"fragments": 85, "steps": {"with a saddle": 115, "with no saddle on their lowest proposed path": 3, "with an estimated top": 3}, "layers": 15}, "how_steps_are_given": "Each functional's list is the reaction energy and the barrier (electronic, in eV), and log10 of the rate constant per second at 200, 300 and 400 °C. All are for the bare face, and count from reactants that lie apart, so crowding changes them. A rate is the constant times each reactant's coverage, and a landing's is for one site at its dose's pressure. The bonds and the prefactor are rev-vdW-DF2's, and the prefactor goes with the electronic barrier at 300 °C. The lists of fastest steps rank only scissions, chosen transfers and desorption, and not additions or most other reverse steps, which may be faster.", "cycle": {"simulation": "rev-vdW-DF2's at 225 °C", "outcome": "unlimited growth, off the film's composition, with solid C favoured; the co-reactant by itself, from the clean face, goes on depositing its own metal", "its last cycle's balance for each Ni atom, to two figures, without traces but with side reactions, which an endless supply of gas can make huge": "Ni(EtCp)2(g) + 2e+07 AlH3(N(CH3)3)(g) → 0.036 Ni2Al3(s) + 0.007 Ni3Al4(s) + 0.91 NiAl3(s) + 2e+07 Al(s) + 0.6 Al(EtCp)(g) + 0.18 EtCpH(g) + 1.2 cyclo[C(CHCH3)CHCHCHCH](g) + 2e+07 N(CH3)3(g) + 0.14 HN(CH3)2(g) + 3.1e+07 H2(g) + 0.14 CH4(g)", "route": "One closed route along that cycle's net flows, for one unit of NiAl3. Others run beside it, so its net reaction needn't be the balance.", "net": {"reaction": "Ni(EtCp)2(g) + 3 AlH3(N(CH3)3)(g) → NiAl3(s) + 2 cyclo[C(CHCH3)CHCHCHCH](g) + 3 N(CH3)3(g) + 11/2 H2(g)", "electronic energy, and free energy at 200, 300 and 400 °C with each gas at 1 bar, in eV": {"rev-vdW-DF2": [-0.18, -4.54, -5.35, -6.16], "r²SCAN+rVV10": [0.54, -3.83, -4.63, -5.45], "optB88-vdW": [0.33, -4.03, -4.84, -5.66], "RPBE": [-1.14, -5.51, -6.31, -7.13]}, "agreement": "The functionals agree on the sign at 300 °C, where they differ by up to 1.68 eV, or 32% of its mean size.", "by_other_methods": {"about": "Enthalpy at 298 K, partly from measurement. The gases and the solid's free atoms are in each method, in Gaussians, with rev-vdW-DF2's vibrations. The atoms condense by their elements' measured enthalpies of sublimation (CRC Handbook, 2000), and a compound forms from its elements in rev-vdW-DF2. It has no spin–orbit coupling, whose lowering of a heavy atom would put deposition further downhill. No rate or simulation uses it. Against the tabulated enthalpies of 12 reductions of gaseous halides and oxides by H₂, the mean absolute error was 0.46 eV (20% of the mean size) in ωB97M-V, 0.55 (23%) in ωB97M(2) and 0.35 (15%) in CCSD(T). So ωB97M-V missed our pass mark (0.5 eV and 15%). On the 26 reactions by which the slabs' methods were checked, the mean absolute error was 0.72 eV (21% of the mean size) in ωB97M-V, 0.85 (25%) in ωB97M(2) and 0.32 (9.4%) in CCSD(T). On the 3 that burn ligands, the mean absolute error was 1.68 eV (2.7% of the mean size) in ωB97M-V, 1.68 (2.7%) in ωB97M(2) and 0.32 (2.1%) in CCSD(T) (on the 1 that gave a value). No scored case had Rh or Ir. The double hybrid ωB97M(2) can break down on Ni and Co complexes: it gives 4.0 eV for Ni(CO)4 → Ni + 4 CO, over twice CCSD(T)'s 1.9. No scored case had Co.", "enthalpy_at_25_°C_eV": {"ωB97M-V": 0.43, "ωB97M(2)": 1.34}}}, "doses": [{"dose": "Ni(EtCp)2", "sum": "Ni(EtCp)2(g) → Ni(EtCp)* + cyclo[C(CHCH3)CHCHCHCH](g) + 1/2 H2(g)", "steps": [{"step": "Ni(EtCp)2(g) → Ni(EtCp)2*", "rev-vdW-DF2": [-1.04, 0.0, 3.7, 3.7, 3.6], "r²SCAN+rVV10": [-1.03, 0.0, 3.7, 3.7, 3.6], "optB88-vdW": [-1.14, 0.0, 3.7, 3.7, 3.6], "RPBE": [0.18, 0.18, -4.7, -4.2, -3.8]}, {"step": "Ni(EtCp)2* → Ni(EtCp)* + (EtCp)*", "rev-vdW-DF2": [-1.71, 0.75, 5.7, 6.9, 7.8], "r²SCAN+rVV10": [-1.71, 0.88, 4.4, 5.8, 6.9], "optB88-vdW": [-1.54, 0.78, 5.4, 6.7, 7.6], "RPBE": [-0.74, 1.16, 1.4, 3.3, 4.7], "bonds_at_the_saddle": "Ni–C 2.02 Å", "log10_prefactor": 13.6}, {"step": "(EtCp)* → cyclo[C(CHCH3)CHCHCHCH]* + H*", "rev-vdW-DF2": [0.2, 0.8, 5.9, 7.1, 8.0], "r²SCAN+rVV10": [0.15, 5.8, 7.0, 7.9], "optB88-vdW": [0.2, 0.84, 5.5, 6.8, 7.7], "RPBE": [0.45, 0.95, 4.4, 5.9, 6.9], "bonds_at_the_saddle": "C–H 1.78 Å", "log10_prefactor": 14.2}, {"step": "cyclo[C(CHCH3)CHCHCHCH]* → cyclo[C(CHCH3)CHCHCHCH](g)", "rev-vdW-DF2": [1.34, 1.34, 4.6, 7.0, 8.7], "r²SCAN+rVV10": [1.61, 1.61, 1.7, 4.6, 6.7], "optB88-vdW": [1.26, 1.26, 5.5, 7.8, 9.3], "RPBE": [-0.28, 0.0, 13.0, 13.1, 13.1], "log10_prefactor": 18.8}, {"step": "2 H* → H2*", "times": "1/2", "note": "Its top is the highest of several saddles.", "rev-vdW-DF2": [0.57, 0.78, 5.4, 6.9, 7.9], "r²SCAN+rVV10": [0.86, 0.87, 4.4, 6.1, 7.3], "optB88-vdW": [0.44, 0.78, 5.5, 7.0, 8.0], "RPBE": [0.36, 0.74, 5.8, 7.3, 8.3], "bonds_at_the_saddle": "H–H 1.26 Å", "log10_prefactor": 13.8}, {"step": "H2* → H2(g)", "times": "1/2", "rev-vdW-DF2": [0.04, 0.04, 11.8, 11.7, 11.6], "r²SCAN+rVV10": [0.04, 0.04, 11.8, 11.7, 11.6], "optB88-vdW": [0.05, 0.05, 11.6, 11.6, 11.5], "RPBE": [-0.01, 0.0, 12.3, 12.1, 11.9], "log10_prefactor": 12.0}]}, {"dose": "AlH3(N(CH3)3)", "sum": "3 AlH3(N(CH3)3)(g) + Ni(EtCp)* → NiAl3(s) + cyclo[C(CHCH3)CHCHCHCH](g) + 3 N(CH3)3(g) + 5 H2(g)", "steps": [{"step": "AlH3(N(CH3)3)(g) → AlH3(N(CH3)3)*", "times": "3", "rev-vdW-DF2": [-1.94, 0.0, 4.9, 4.9, 4.9], "r²SCAN+rVV10": [-2.34, 0.0, 4.9, 4.9, 4.9], "optB88-vdW": [-1.83, 0.0, 4.9, 4.9, 4.9], "RPBE": [-1.05, 0.0, 4.9, 4.9, 4.9]}, {"step": "AlH3(N(CH3)3)* → AlH2(N(CH3)3)* + H*", "times": "3", "rev-vdW-DF2": [-0.12, 0.1, 12.4, 12.6, 12.7], "r²SCAN+rVV10": [-0.17, 0.09, 12.5, 12.7, 12.8], "optB88-vdW": [-0.08, 0.12, 12.2, 12.4, 12.5], "RPBE": [-0.11, 0.1, 12.4, 12.5, 12.6], "bonds_at_the_saddle": "Al–H 2.33 Å", "log10_prefactor": 13.4}, {"step": "Ni(EtCp)* → Ni(cyclo[C(CHCH3)CHCHCHCH])* + H*", "rev-vdW-DF2": [0.62, 1.03, 3.7, 5.3, 6.5], "r²SCAN+rVV10": [0.63, 1.07, 3.3, 5.0, 6.2], "optB88-vdW": [0.64, 1.06, 3.3, 5.0, 6.2], "RPBE": [0.87, 1.18, 2.1, 3.9, 5.3], "bonds_at_the_saddle": "C–H 1.90 Å", "log10_prefactor": 14.4}, {"step": "Ni(cyclo[C(CHCH3)CHCHCHCH])* → Ni* + cyclo[C(CHCH3)CHCHCHCH]*", "note": "Its top is the highest of several saddles.", "rev-vdW-DF2": [1.04, 1.35, -1.0, 1.4, 3.2], "r²SCAN+rVV10": [1.09, 1.43, -1.9, 0.7, 2.6], "optB88-vdW": [1.11, 1.43, -1.8, 0.8, 2.6], "RPBE": [1.38, 1.69, -4.6, -1.5, 0.6], "bonds_at_the_saddle": "Ni–C 2.83 Å", "log10_prefactor": 13.3}, {"step": "AlH2(N(CH3)3)* → AlH(N(CH3)3)* + H*", "times": "3", "rev-vdW-DF2": [-0.03, 0.16, 11.9, 12.1, 12.3], "r²SCAN+rVV10": [-0.09, 0.15, 12.0, 12.3, 12.4], "optB88-vdW": [0.01, 0.19, 11.6, 11.9, 12.1], "RPBE": [-0.03, 0.16, 11.9, 12.2, 12.3], "bonds_at_the_saddle": "Al–H 2.59 Å", "log10_prefactor": 13.5}, {"step": "cyclo[C(CHCH3)CHCHCHCH]* → cyclo[C(CHCH3)CHCHCHCH](g)", "values": "as above"}, {"step": "AlH(N(CH3)3)* → AlH* + N(CH3)3*", "times": "3", "rev-vdW-DF2": [0.06, 0.64, 7.0, 8.1, 8.9], "r²SCAN+rVV10": [0.11, 0.76, 5.7, 7.1, 8.0], "optB88-vdW": [0.04, 0.61, 7.3, 8.4, 9.1], "RPBE": [0.22, 0.49, 8.6, 9.4, 10.0], "bonds_at_the_saddle": "Al–N 3.53 Å", "log10_prefactor": 13.7}, {"step": "N(CH3)3* → N(CH3)3(g)", "times": "3", "rev-vdW-DF2": [1.01, 1.01, 7.0, 8.6, 9.8], "r²SCAN+rVV10": [1.1, 1.1, 6.0, 7.8, 9.0], "optB88-vdW": [1.09, 1.09, 6.1, 7.9, 9.1], "RPBE": [0.15, 0.15, 13.0, 13.1, 13.1], "log10_prefactor": 17.5}, {"step": "AlH* → Al* + H*", "times": "3", "rev-vdW-DF2": [0.31, 0.59, 7.1, 8.2, 8.9], "r²SCAN+rVV10": [0.34, 0.68, 6.2, 7.4, 8.2], "optB88-vdW": [0.37, 0.63, 6.7, 7.8, 8.6], "RPBE": [0.43, 0.7, 5.9, 7.2, 8.1], "bonds_at_the_saddle": "Al–H 2.43 Å", "log10_prefactor": 13.3}, {"step": "2 H* → H2*", "times": "5", "values": "as above"}, {"step": "H2* → H2(g)", "times": "5", "values": "as above"}, {"step": "Ni* → Ni(s)", "reaction_energy_eV": {"rev-vdW-DF2": -0.96, "r²SCAN+rVV10": -1.2, "optB88-vdW": -0.92, "RPBE": -0.87}}, {"step": "1/3 Ni(s) + Al* → 1/3 NiAl3(s)", "times": "3", "reaction_energy_eV": {"rev-vdW-DF2": -0.74, "optB88-vdW": -0.7, "RPBE": -0.86}}]}]}, "competing_reactions": {"fastest_steps_of_each_reactant_and_ligand": {"Ni(EtCp)2*": [{"step": "Ni(EtCp)2* → Ni(EtCp)2(g)", "rev-vdW-DF2": [1.04, 1.04, 8.6, 10.3, 11.5], "r²SCAN+rVV10": [1.03, 1.03, 8.7, 10.4, 11.6], "optB88-vdW": [1.14, 1.14, 7.5, 9.4, 10.7], "RPBE": [-0.18, 0.0, 13.0, 13.1, 13.1], "log10_prefactor": 19.4}, {"step": "Ni(EtCp)2* → Ni(EtCp)* + (EtCp)*", "values": "as above"}, {"step": "Ni(EtCp)2* → Ni(cyclo[C(CHCH3)CHCHCHCH])(EtCp)* + H*", "rev-vdW-DF2": [-0.38, 0.87, 4.8, 6.1, 7.0], "r²SCAN+rVV10": [-0.43, 1.11, 2.2, 4.0, 5.2], "optB88-vdW": [-0.17, 0.95, 3.9, 5.4, 6.4], "RPBE": [1.04, 1.22, 1.0, 3.0, 4.4], "bonds_at_the_saddle": "C–H 1.79 Å", "log10_prefactor": 13.7}], "AlH3(N(CH3)3)*": [{"step": "AlH3(N(CH3)3)* → AlH2(N(CH3)3)* + H*", "values": "as above"}, {"step": "AlH3(N(CH3)3)* → AlH3* + N(CH3)3*", "note": "Its top isn't a converged saddle, but is held where a learned potential's was.", "rev-vdW-DF2": [0.21, 6.3, 7.8, 8.8], "r²SCAN+rVV10": [0.3, 0.92, 5.3, 7.0, 8.1], "optB88-vdW": [0.16, 6.3, 7.8, 8.8], "RPBE": [0.38, 0.64, 8.3, 9.4, 10.2], "log10_prefactor": 15.0}, {"step": "AlH3(N(CH3)3)* → AlH3(N(CH3)3)(g)", "rev-vdW-DF2": [1.94, 1.94, -2.9, 0.6, 3.0], "r²SCAN+rVV10": [2.34, 2.34, -7.1, -2.9, 0.0], "optB88-vdW": [1.83, 1.83, -1.7, 1.6, 3.8], "RPBE": [1.05, 1.05, 6.6, 8.4, 9.6], "log10_prefactor": 17.7}], "(EtCp)*": [{"step": "(EtCp)* → cyclo[C(CHCH3)CHCHCHCH]* + H*", "values": "as above"}], "N(CH3)3*": [{"step": "N(CH3)3* → N(CH3)3(g)", "values": "as above"}, {"step": "N(CH3)3* → CH3N(CH2)CH3* + H*", "rev-vdW-DF2": [0.48, 1.29, 0.3, 2.4, 3.9], "r²SCAN+rVV10": [0.32, 1.23, 0.9, 2.9, 4.4], "optB88-vdW": [0.58, 1.41, -1.0, 1.4, 3.0], "RPBE": [0.74, 1.51, -2.1, 0.5, 2.3], "bonds_at_the_saddle": "C–H 1.55 Å", "log10_prefactor": 13.7}]}, "the_precursor_alone": {"about": "One dose and purge of the precursor on the clean face at 400 °C, in rev-vdW-DF2's simulation.", "gases_given_off_less_taken_up_per_nm2": {"cyclo[C(CHCH3)CHCHCHCH](g)": 50, "H2(g)": 26, "Ni(EtCp)2(g)": -25, "EtCpH(g)": 0.0077}, "left_on_each_nm2": {"Ni*": 1.7, "C2*": 0.15, "C*": 0.11, "CCCHCHCC*": 0.056}, "one_of_its_routes": "Ni(EtCp)2(g) → Ni(s) + 2 cyclo[C(CHCH3)CHCHCHCH](g) + H2(g)", "steps": [{"step": "Ni(EtCp)2(g) → Ni(EtCp)2*", "values": "as above"}, {"step": "Ni(EtCp)2* → Ni(EtCp)* + (EtCp)*", "values": "as above"}, {"step": "Ni(EtCp)* → Ni(cyclo[C(CHCH3)CHCHCHCH])* + H*", "values": "as above"}, {"step": "Ni(cyclo[C(CHCH3)CHCHCHCH])* → Ni* + cyclo[C(CHCH3)CHCHCHCH]*", "values": "as above"}, {"step": "(EtCp)* → cyclo[C(CHCH3)CHCHCHCH]* + H*", "values": "as above"}, {"step": "cyclo[C(CHCH3)CHCHCHCH]* → cyclo[C(CHCH3)CHCHCHCH](g)", "times": "2", "values": "as above"}, {"step": "2 H* → H2*", "values": "as above"}, {"step": "H2* → H2(g)", "values": "as above"}, {"step": "Ni* → Ni(s)", "values": "as above"}]}, "by_thermodynamics": {"about": "Each reactant's most favourable overall reaction by itself or with the film, whatever its rate, among the calculated solids and this network's gases, by rev-vdW-DF2's free energy at 300 °C.", "Ni(EtCp)2": {"reaction": "3/2 NiAl(s) + Ni(EtCp)2(g) → 1/2 Ni5Al3(s) + 19/2 C(s) + 9/2 CH4(g)", "electronic energy, and free energy at 200, 300 and 400 °C with each gas at 1 bar, in eV": {"rev-vdW-DF2": [-6.07, -8.1, -8.47, -8.82], "r²SCAN+rVV10": [-5.8, -7.83, -8.2, -8.55], "optB88-vdW": [-6.22, -8.25, -8.62, -8.97], "RPBE": [-5.11, -7.14, -7.51, -7.86]}, "agreement": "The functionals agree on the sign at 300 °C, where they differ by up to 1.11 eV, or 14% of its mean size."}, "AlH3(N(CH3)3)": {"reaction": "AlH3(N(CH3)3)(g) → AlN(s) + 3 CH4(g)", "electronic energy, and free energy at 200, 300 and 400 °C with each gas at 1 bar, in eV": {"rev-vdW-DF2": [-4.87, -5.97, -6.21, -6.44], "r²SCAN+rVV10": [-5.29, -6.39, -6.63, -6.86], "optB88-vdW": [-4.94, -6.04, -6.27, -6.5], "RPBE": [-4.98, -6.09, -6.32, -6.55]}, "agreement": "The functionals agree on the sign at 300 °C, where they differ by up to 0.42 eV, or 7% of its mean size."}}, "decomposition_in_the_gas": {"method": "Single points in Gaussian bases in our DFT code, on PBE0-D3(BJ) structures, for the single steps that a search with the learned potential OrbMol-v2 found likeliest. Saddles have transition-state theory's rates, and bonds that break without one a ceiling, from rejoining at every collision. The rates are for 10 Pa of the vapour in 100 Pa of N2, and are forward ones alone, so less is lost where the products rejoin. Surfaces, chains and routes of several steps aren't counted, and can be far faster. Against 5 measured rates of silanes' and aluminium alkyls' eliminations at high pressure, the rates were off by a mean factor of 18.1 in ωB97M-V, 19.8 in PBE0-D3(BJ) and 86.0 in r²SCAN-D4. As free-energy barriers, in ωB97M-V, 8 differences between them of over 0.2 eV (0.68 on average) were 29% off, and 100% had the right sign. So ωB97M-V missed our pass mark (tenfold, with differences under 50% off and 85% right in sign). No transition metal's rate was checked, nor the slowing at low pressure. These rates aren't in the simulation.", "Ni(EtCp)2": {"fastest_at_400_°C": "Ni(EtCp)2 → NiH(EtCp) + cyclo[C(CHCH3)CHCHCHCH]", "log10 of a ceiling on the calculated channels' forward rate per second at 200, 300 and 400 °C": {"ωB97M-V": [-12.8, -8.1, -4.6], "PBE0-D3(BJ)": [-11.4, -7.0, -3.7], "r²SCAN-D4": [-8.5, -4.0, -0.8], "ωB97M(2)": [-11.2, -6.0, -2.4]}}, "AlH3(N(CH3)3)": {"fastest_at_400_°C": "AlH3(N(CH3)3) → AlH3 + N(CH3)3", "log10 of a ceiling on the calculated channels' forward rate per second at 200, 300 and 400 °C": {"ωB97M-V": [2.3, 4.2, 5.3], "PBE0-D3(BJ)": [2.3, 4.2, 5.3], "r²SCAN-D4": [2.0, 4.1, 5.2], "ωB97M(2)": [2.2, 4.2, 5.3], "CCSD(T)": [2.1, 4.1, 5.3]}}}}, "simulated_growth": {"about": "Simulated every 25 °C. Growth is the metal's atoms a nm² in the last cycle, and counts from 0.15. It's unlimited, as in chemical vapour deposition, if it's over 30 or if a dose of the precursor by itself still deposits over a quarter as much after 200 to 1,900 s of it, on the shared steps, which lack any traps or routes that this cycle's add. That deposit may then still be changing, by tenfold or more. What one reactant deposits otherwise is named at about that share, and etching is a net loss of the metal. Such rates assume an endless supply of gas. Self-limited growth needn't be saturated, since the cycle may clear the residues that stop a reactant by itself. A window is where growth is self-limited, the metal's share of the deposit is within 9 at.% of the film's, the precursor doesn't go on depositing with its residues, and no foreign solid is named. One is named only if it's favoured at the end of every dose (in unlimited growth, of the precursor's), among the elements and the incomplete set of compounds, nearly all binary, that were calculated. The face also has to hold over one atom a nm² of each of its foreign elements, even if only in whole ligands, so a solid may be favoured within a window too. Of several, the one that gains most for each of its atoms is named, though another may be more stable. All four functionals put every checked deposition from a halide, a carbonyl or RuO4 too far uphill, by about half of its enthalpy's mean size, so a lack of growth, or etching, may be false even where they agree.", "doubt": "Any metal from the precursor by itself grows at this compound face's rates, though it would soon cover the face, so such growth may be false. The precursor's carbon has no sink in the model's main runs, so any that stays shuts the face, and limits the growth by assumption. A lack of deposition by the precursor alone, or a window's upper end, is therefore no sign that it's stable. In the other limit, if its carbon can also become graphite with no barrier, which may be too easy, the precursor alone first goes on depositing at 225 °C in rev-vdW-DF2. Only bare C atoms and chains become graphite, so any other fragments can jam the face, and delay that by over 100 K. In rev-vdW-DF2 at 300 to 400 °C a dose converts or removes nearly all of the main solid in the one layer within reach, so with a deeper reach it might go on.", "rev-vdW-DF2": {"outcomes": {"50 °C": "the cycles deposit an excess of the co-reactant's metal; the co-reactant by itself, from the clean face, goes on depositing its own metal", "75 °C": "the cycles deposit an excess of the co-reactant's metal, with solid Al4C3 favoured; the co-reactant by itself, from the clean face, goes on depositing its own metal", "100 to 125 °C": "the cycles deposit an excess of the co-reactant's metal; the co-reactant by itself, from the clean face, goes on depositing its own metal", "150 to 200 °C": "the cycles deposit an excess of the co-reactant's metal, with solid Al4C3 favoured; the co-reactant by itself, from the clean face, goes on depositing its own metal", "225 to 250 °C": "unlimited growth, off the film's composition, with solid C favoured; the co-reactant by itself, from the clean face, goes on depositing its own metal", "275 °C": "the cycles deposit an excess of the co-reactant's metal, off the film's composition, with solid C favoured; the co-reactant by itself, from the clean face, goes on depositing its own metal", "300 to 325 °C": "the cycles deposit an excess of the co-reactant's metal, off the film's composition, with solid C favoured; a dose converts or removes nearly all of the main solid within reach, so the amounts may depend on that assumed depth; the co-reactant by itself, from the clean face, goes on depositing its own metal", "350 to 375 °C": "the cycles deposit an excess of the co-reactant's metal, off the film's composition; a dose converts or removes nearly all of the main solid within reach, so the amounts may depend on that assumed depth; the co-reactant by itself, from the clean face, goes on depositing its own metal", "400 to 650 °C": "the cycles deposit an excess of the co-reactant's metal, off the film's composition; a dose converts or removes nearly all of the main solid within reach, so the amounts may depend on that assumed depth; the co-reactant by itself, from the clean face, goes on depositing its own metal; the precursor by itself deposits more if its residues can form Ni3C (which is unstable to its elements at 300 °C, and so stands for an impure film)"}, "°C": [100, 150, 200, 250, 300, 350, 400], "Ni in a cycle": [0, 0, 0.11, 1.8, 5.2, 19, 25], "Al in a cycle": [1400000, 14000000, 13000000, 12000000, 12000000, 11000000, 11000000], "Ni from the precursor alone, with no sink for its carbon": [0, 0, 0.068, 0.86, 0.36, 0.23, 0.13], "the same if its residues can form solids": [0, 0, 0.068, 0.86, 0.36, 1.4, 13], "Ni from the precursor alone, if its residues can form solids, and its carbon graphite, with no barrier": [0, 0, 0.068, 1.1, 1.1, 7.3, 21], "atoms from AlH3(N(CH3)3) alone, in one dose after a long exposure of the clean face": [1400000, 14000000, 13000000, 12000000, 12000000, 11000000, 11000000], "C left in broken ligands by its first dose": [0.25, 0.44, 0.8, 0.52, 0.2, 0.77, 0.74]}, "r²SCAN+rVV10": {"outcomes": {"50 °C": "no growth of NiAl, with solid C favoured", "75 °C": "no growth of NiAl, with solid AlN favoured", "100 to 125 °C": "the cycles deposit an excess of the co-reactant's metal, with solid AlN favoured; the co-reactant by itself, from the clean face, goes on depositing its own metal", "150 to 200 °C": "the cycles deposit an excess of the co-reactant's metal, with solid Al4C3 favoured; the co-reactant by itself, from the clean face, goes on depositing its own metal", "225 to 250 °C": "the cycles deposit an excess of the co-reactant's metal, with solid C favoured; the co-reactant by itself, from the clean face, goes on depositing its own metal", "275 to 400 °C": "the cycles deposit an excess of the co-reactant's metal, with solid Al4C3 favoured; the co-reactant by itself, from the clean face, goes on depositing its own metal", "425 to 475 °C": "the cycles deposit an excess of the co-reactant's metal, with solid C favoured; the co-reactant by itself, from the clean face, goes on depositing its own metal", "500 to 625 °C": "the cycles deposit an excess of the co-reactant's metal, with solid C favoured; the co-reactant by itself, from the clean face, goes on depositing its own metal; the precursor by itself deposits more if its residues can form Ni3C (which is unstable to its elements at 300 °C, and so stands for an impure film)", "650 °C": "the cycles deposit an excess of the co-reactant's metal, off the film's composition, with solid C favoured; the co-reactant by itself, from the clean face, goes on depositing its own metal; the precursor by itself deposits more if its residues can form Ni3C (which is unstable to its elements at 300 °C, and so stands for an impure film)"}, "°C": [100, 150, 200, 250, 300, 350, 400], "Ni in a cycle": [0, 0, 0, 0.01, 0.0096, 0.011, 0.12], "Al in a cycle": [1.2, 18, 510, 8900, 95000, 690000, 11000000], "Ni from the precursor alone, with no sink for its carbon": [0, 0, 0, 0.026, 0.0096, 0.023, 0.023], "Ni from the precursor alone, if its residues can form solids, and its carbon graphite, with no barrier": [0, 0, 0, 0.028, 0.025, 0.23, 1.1], "atoms from AlH3(N(CH3)3) alone, in one dose after a long exposure of the clean face": [0.6, 18, 510, 8900, 95000, 690000, 11000000], "C left in broken ligands by its first dose": [4.5, 4.2, 3.8, 3.1, 3.4, 3.9, 2.5], "at_75_°C_where_the_cycles_give_no_growth": {"left_on_each_nm2": {"Al*": 13, "Al(N(CH3)3)*": 3.3, "Ni(EtCp)*": 1.4, "cyclo[C(CC)CCHCHCH]*": 0.91}}}, "optB88-vdW": {"outcomes": {"50 to 150 °C": "the cycles deposit an excess of the co-reactant's metal; the co-reactant by itself, from the clean face, goes on depositing its own metal", "175 to 225 °C": "the cycles deposit an excess of the co-reactant's metal, with solid Al4C3 favoured; the co-reactant by itself, from the clean face, goes on depositing its own metal", "250 to 300 °C": "unlimited growth, off the film's composition, with solid Al4C3 favoured; the co-reactant by itself, from the clean face, goes on depositing its own metal", "325 °C": "unlimited growth, off the film's composition, with solid Al4C3 favoured; a dose converts or removes nearly all of the main solid within reach, so the amounts may depend on that assumed depth; the co-reactant by itself, from the clean face, goes on depositing its own metal; the precursor by itself deposits more if its residues can form Ni3C (which is unstable to its elements at 300 °C, and so stands for an impure film)", "350 to 375 °C": "the cycles deposit an excess of the co-reactant's metal, off the film's composition; a dose converts or removes nearly all of the main solid within reach, so the amounts may depend on that assumed depth; the co-reactant by itself, from the clean face, goes on depositing its own metal; the precursor by itself deposits more if its residues can form Ni3C (which is unstable to its elements at 300 °C, and so stands for an impure film)", "400 °C": "unlimited growth, off the film's composition, with solid C favoured; a dose converts or removes nearly all of the main solid within reach, so the amounts may depend on that assumed depth; the co-reactant by itself, from the clean face, goes on depositing its own metal; the precursor by itself deposits more if its residues can form Ni3C (which is unstable to its elements at 300 °C, and so stands for an impure film)", "425 to 650 °C": "unlimited growth, off the film's composition; a dose converts or removes nearly all of the main solid within reach, so the amounts may depend on that assumed depth; the co-reactant by itself, from the clean face, goes on depositing its own metal; the precursor by itself deposits more if its residues can form Ni3C (which is unstable to its elements at 300 °C, and so stands for an impure film)"}, "°C": [100, 150, 200, 250, 300, 350, 400], "Ni in a cycle": [0, 0, 0.0068, 0.78, 3.5, 15, 47], "Al in a cycle": [1000000, 8300000, 13000000, 12000000, 12000000, 11000000, 11000000], "Ni from the precursor alone, with no sink for its carbon": [0, 0, 0.015, 0.49, 2.9, 1.2, 4.0], "the same if its residues can form solids": [0, 0, 0.015, 0.49, 3.0, 6.4, 38], "Ni from the precursor alone, if its residues can form solids, and its carbon graphite, with no barrier": [0, 0, 0.015, 0.49, 3.0, 7.4, 37], "atoms from AlH3(N(CH3)3) alone, in one dose after a long exposure of the clean face": [1000000, 8300000, 13000000, 12000000, 12000000, 11000000, 11000000], "C left in broken ligands by its first dose": [0.025, 0.15, 0.71, 1.3, 0.01, 0.053, 0.19]}, "RPBE": {"outcomes": {"50 to 650 °C": "the cycles deposit an excess of the co-reactant's metal; the co-reactant by itself, from the clean face, goes on depositing its own metal"}, "°C": [100, 150, 200, 250, 300, 350, 400], "Ni in a cycle": [0, 0, 0, 0, 0, 0, 0], "Al in a cycle": [460000, 3700000, 12000000, 12000000, 12000000, 11000000, 11000000], "Ni from the precursor alone, with no sink for its carbon": [0, 0, 0, 0, 0, 0, 0], "Ni from the precursor alone, if its residues can form solids, and its carbon graphite, with no barrier": [0, 0, 0, 0, 0, 0, 0], "atoms from AlH3(N(CH3)3) alone, in one dose after a long exposure of the clean face": [460000, 3700000, 12000000, 12000000, 12000000, 11000000, 11000000], "C left in broken ligands by its first dose": [0, 0, 0, 0, 0, 0, 0]}, "rev-vdW-DF2, if every adsorbate crowds every other": {"50 to 100 °C": "no growth of NiAl; the co-reactant by itself, from the clean face, goes on depositing its own metal", "125 to 225 °C": "the cycles deposit an excess of the co-reactant's metal, with solid C favoured; the co-reactant by itself, from the clean face, goes on depositing its own metal", "250 to 300 °C": "the cycles deposit an excess of the co-reactant's metal; the co-reactant by itself, from the clean face, goes on depositing its own metal", "325 to 650 °C": "the cycles deposit an excess of the co-reactant's metal; the co-reactant by itself, from the clean face, goes on depositing its own metal; the precursor by itself deposits more if its residues can form Ni3C (which is unstable to its elements at 300 °C, and so stands for an impure film)"}}, "one_simulated_cycle": {"about": "Cycle 100 of rev-vdW-DF2's simulation at 225 °C, on each nm². Only the largest amounts are given.", "doses": [{"dose": "Ni(EtCp)2", "gases_given_off_less_taken_up": {"Ni(EtCp)2(g)": -0.61, "cyclo[C(CHCH3)CHCHCHCH](g)": 0.49, "H2(g)": 0.26}, "left_after_its_purge": {"Al*": 13, "Al(EtCp)*": 1.5, "Ni(EtCp)*": 1.4, "Ni(cyclo[C(CHCH3)CHCHCHCH])*": 0.11}, "change_in_solids": {"Al(s)": -1.5, "NiAl3(s)": 0.33}}, {"dose": "AlH3(N(CH3)3)", "gases_given_off_less_taken_up": {"H2(g)": 19000000, "AlH3(N(CH3)3)(g)": -12000000, "N(CH3)3(g)": 12000000, "Al(EtCp)(g)": 0.37, "cyclo[C(CHCH3)CHCHCHCH](g)": 0.25, "EtCpH(g)": 0.11, "CH4(g)": 0.088}, "left_after_its_purge": {"Al*": 13, "Ni(EtCp)*": 1.2, "Al(EtCp)*": 1.0, "Ni(cyclo[C(CHCH3)CHCHCHCH])*": 0.1}, "change_in_solids": {"Al(s)": 12000000, "NiAl3(s)": 0.23}}]}, "simulated_window_up_to_400_°C": {"rev-vdW-DF2": "none", "r²SCAN+rVV10": "none", "optB88-vdW": "none", "RPBE": "none", "agreement": "No functional has one.", "rev-vdW-DF2, if every adsorbate crowds every other": "none"}}